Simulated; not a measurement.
{"formula": "SrAg3In3", "space_group": "Pmmn", "property": "electric field gradients and quadrupole couplings", "method": {"name": "r²SCAN", "program": "dft", "known_error": "In our tests on 74 crystals, 83 quadrupole couplings of various elements lay typically 10% from the measured ones, and within 25% four times in five, though small ones can be far off."}, "notes": ["The gradients are for atoms at rest. Vzz is the tensor's principal value of largest size. A coupling is the size of eQVzz/h, for the isotope's tabulated quadrupole moment Q (Stone, IAEA, INDC(NDS)-0833, 2021). A site's number counts its element's sites in the structure's order.", "Spin–orbit coupling is left out, which can move the gradients at and beside In. In our tests it moved some heavy elements' by next to nothing, and Bi's in Bi₂Se₃ by over half."], "caution": "Some of these results are doubtful; see the notes after them.", "structure": {"origin_choice": 2, "cell": {"a": 4.664, "b": 7.763, "c": 9.196}, "sites": [["Sr", "2a", 0.25, 0.25, 0.2427], ["Ag", "2b", 0.25, 0.75, 0.4495], ["Ag", "4e", 0.25, 0.0322, 0.9187], ["In", "2b", 0.25, 0.75, 0.1284], ["In", "4e", 0.25, 0.0542, 0.6174]], "relaxed_in": "r²SCAN", "starting_structure": "a calculated one from the Open Quantum Materials Database"}, "values": {"sites": {"Sr": {"Vzz_1e21_V_per_m2": -0.58, "asymmetry": 0.85, "isotope": "87Sr", "quadrupole_coupling_size_MHz": 4.31, "highest_NQR_line_MHz": 0.675}, "Ag1": {"Vzz_1e21_V_per_m2": 3.53, "asymmetry": 0.88}, "Ag2": {"Vzz_1e21_V_per_m2": 7.52, "asymmetry": 0.07}, "In1": {"Vzz_1e21_V_per_m2": -4.29, "asymmetry": 1.0, "isotope": "115In", "quadrupole_coupling_size_MHz": 80.1, "highest_NQR_line_MHz": 12.2}, "In2": {"Vzz_1e21_V_per_m2": -8.33, "asymmetry": 0.08, "Vzz_axis": "at 54° to its shortest bond (to Ag)", "isotope": "115In", "quadrupole_coupling_size_MHz": 155, "highest_NQR_line_MHz": 25.9}}}, "ground_state": {"method": "r²SCAN", "program": "dft", "energy_above_hull_meV_per_atom": 12, "magnetic_order": "none"}, "notes_on_the_results": {"notes": ["By Löwdin's projections, In1's p orbital along the axis of Vzz holds 0.85 electrons, and the two across it 0.75 each on average; In2's p orbital along the axis of Vzz holds 0.87 electrons, and the two across it 0.71 each on average. These counts move charge from anions to cations, so they compare only between sites with like neighbours, and to about 0.03 electron. In our tests an imbalance of under 0.2 electron followed the gradient poorly.", "At Sr, Ag1 and Ag2, a coarser mesh of k-points may change the gradient by up to a quarter, or by 0.04 × 10²¹ V/m² where it is small.", "Where the asymmetry is near 1, Vzz's sign and axis say little."]}, "run_times": {"this_property": ["r²SCAN single point with electric field gradients, 2 runs (14 atoms): 15 s (280 k-points) and 22 s (540 k-points) on 16 vCPUs (AMD EPYC).", "r²SCAN single point (14 atoms, 280 k-points): 22 s on 16 vCPUs (AMD EPYC).", "Together these used 16 vCPU-minutes."]}}